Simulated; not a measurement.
{"formula": "C10H12N2O2", "space_group": "P-1", "property": "relaxed structure and formation energy", "method": {"name": "r²SCAN+rVV10", "program": "dft", "known_error": "On molecular and organic crystals with hydrogen in our tests, none with a Hubbard U, it put 14 formation energies 0.1 eV per atom below their measured enthalpies, and made volumes 5% too small, on average. Its competing phases and elements may have used any of our builds. Put on one zero, their energies agreed within 0.13 meV per atom in nine of ten, but about one magnetic run in fifty ended in another state."}, "notes": ["The hull is built from a list of measured and predicted phases of these elements, in the same method. Most of those were relaxed by a learned potential and then loosely by DFT, which in a few left the potential's cell as it was.", "The formation energy leaves out zero-point energy, which matters with so much hydrogen, and in our tests those of compounds rich in N–H bonds lay 0.06 to 0.19 eV per atom below their measured enthalpies.", "The cohesive energy is relative to free atoms, and not to free molecules.", "An organic compound can lie far above the hull and still keep, since its bonds change only over high barriers.", "The groups are judged by their atoms' distances, and leave out bonds to metals.", "A label such as C1 counts that element's sites, in the structure's order.", "The formation energy is relative to graphite, H₂ molecules, O₂ molecules and N₂ molecules.", "Our list of phases has no other structure of this formula, so none was compared.", "In a crystal of molecules, the gap in r²SCAN+rVV10 was typically 35 to 45% narrower than by G₀W₀ in our tests."], "values": {"formation_energy_eV_per_atom": -0.168, "energy_above_hull_meV_per_atom": 220, "cohesive_energy_eV_per_atom": 4.8, "band_gap_eV": 2.77, "gap_is_direct": false, "least_direct_gap_eV": 2.79, "density_g_per_cm3": 1.44, "volume_Å3_per_atom": 8.54, "magnetic_order": "none", "covalent_groups_of_non_metals_per_formula_unit": {"C10H12N2O2": 1}, "dimensions_of_bonding": 0, "is_polar": false, "nearest_neighbours_Å": {"H–N": 1.04, "C–H": 1.08, "C–O": 1.24, "C–N": 1.29, "C–C": 1.39}, "neighbours": {"C1": "1 H at 1.09 Å, 1 N at 1.29 Å and 1 C at 1.45 Å (N–C–C 121°)", "C2": "3 H at 1.09 Å and 1 C at 1.50 Å", "C3": "3 C (1 at 1.40, 1 at 1.41 and 1 at 1.45 Å)", "C4": "3 H at 1.09 Å and 1 O at 1.43 Å", "C5": "1 O at 1.24 Å, 1 N at 1.35 Å and 1 C at 1.50 Å", "C6, C8, C9 and C10": "1 H at 1.08 to 1.09 Å and 2 C at 1.39 to 1.40 Å (C–C–C 119 to 122°)", "C7": "1 O at 1.35 Å and 2 C at 1.40 and 1.41 Å", "H1, H2, H3, H4, H5, H6, H7, H8, H10, H11 and H12": "1 C at 1.08 to 1.09 Å", "H9": "1 N at 1.04 Å, facing 1 O at 1.82 Å (N–H···O 169°)", "O1": "2 C at 1.35 and 1.43 Å (117° apart)", "O2": "1 C at 1.24 Å", "N1": "1 C at 1.29 Å and 1 N at 1.36 Å (C–N–N 115°)", "N2": "1 H at 1.04 Å, 1 C at 1.35 Å and 1 N at 1.36 Å (C–N–N 122°)"}, "lowest_mixture_of_other_formulas": [{"formula": "NH3·H2O", "space_group": "Pbca", "share_of_atoms": 0.538, "formation_energy_eV_per_atom": -0.675}, {"formula": "C", "share_of_atoms": 0.365}, {"formula": "CH4", "space_group": "I-43m", "share_of_atoms": 0.096, "formation_energy_eV_per_atom": -0.258, "structure_is_from": "the Materials Project"}], "energy_above_that_mixture_meV_per_atom": 220}, "structure": {"cell": {"a": 5.254, "b": 7.996, "c": 11.089, "alpha": 78.23, "beta": 77.26, "gamma": 90.31}, "sites": [["C", "2i", 0.0307, 0.2768, 0.3428], ["C", "2i", 0.1342, 0.7071, 0.2845], ["C", "2i", 0.2586, 0.1973, 0.2831], ["C", "2i", 0.2724, 0.3728, 0.9498], ["C", "2i", 0.3063, 0.6331, 0.3707], ["C", "2i", 0.2972, 0.9495, 0.8344], ["C", "2i", 0.3408, 0.2314, 0.1499], ["C", "2i", 0.3774, 0.9864, 0.7032], ["C", "2i", 0.4019, 0.0865, 0.354], ["C", "2i", 0.4378, 0.8426, 0.9081], ["H", "2i", 0.072, 0.3247, 0.6718], ["H", "2i", 0.0941, 0.6583, 0.7167], ["H", "2i", 0.1884, 0.6573, 0.1986], ["H", "2i", 0.1311, 0.4579, 0.9157], ["H", "2i", 0.1219, 1.0032, 0.8803], ["H", "2i", 0.1629, 0.8466, 0.2616], ["H", "2i", 0.2691, 0.2546, 0.9152], ["H", "2i", 0.2692, 0.072, 0.6466], ["H", "2i", 0.3476, 0.5864, 0.5541], ["H", "2i", 0.3323, 0.0572, 0.4557], ["H", "2i", 0.374, 0.8167, 1.01], ["H", "2i", 0.467, 0.4356, 0.9151], ["O", "2i", 0.1976, 0.3403, 0.0848], ["O", "2i", 0.5057, 0.5584, 0.3342], ["N", "2i", 0.0203, 0.7277, 0.5374], ["N", "2i", 0.2398, 0.6496, 0.4927]], "relaxed_in": "r²SCAN+rVV10", "before_relaxation": {"source": "a measured one from the Crystallography Open Database", "space_group": "P-1", "cell": {"a": 5.387, "b": 8.461, "c": 11.33, "alpha": 77.5, "beta": 76.52, "gamma": 89.1}, "sites": [["C", "2i", 0.032, 0.2867, 0.3385], ["C", "2i", 0.1401, 0.721, 0.294], ["C", "2i", 0.2573, 0.2076, 0.2792], ["C", "2i", 0.2652, 0.3689, 0.9517], ["C", "2i", 0.3059, 0.6389, 0.377], ["C", "2i", 0.3148, 0.9423, 0.8321], ["C", "2i", 0.3374, 0.2366, 0.1494], ["C", "2i", 0.3916, 0.9724, 0.7049], ["C", "2i", 0.3952, 0.1018, 0.35], ["C", "2i", 0.4486, 0.8388, 0.9053], ["H", "2i", 0, 0.2314, 0.6579], ["H", "2i", 0.0719, 0.6559, 0.7096], ["H", "2i", 0.0753, 0.6429, 0.2576], ["H", "2i", 0.1473, 0.4407, 0.9177], ["H", "2i", 0.1715, 0.9917, 0.8696], ["H", "2i", 0.239, 0.8041, 0.2293], ["H", "2i", 0.2592, 0.2674, 0.9275], ["H", "2i", 0.3013, 0.042, 0.656], ["H", "2i", 0.3319, 0.6014, 0.5474], ["H", "2i", 0.3425, 0.0805, 0.4363], ["H", "2i", 0.3952, 0.8197, 0.9915], ["H", "2i", 0.4349, 0.4165, 0.9209], ["O", "2i", 0.197, 0.3424, 0.0845], ["O", "2i", 0.4982, 0.5679, 0.3386], ["N", "2i", 0.0212, 0.7232, 0.5447], ["N", "2i", 0.2383, 0.6459, 0.4982]]}}, "measured": ["The calculation began from the structure of COD 2227470 (Yu and Lv, Acta Crystallographica E, 2010, doi:10.1107/S1600536810038092)."], "notes_on_the_results": {"notes": ["DFT reaches this structure both by itself and after a learned potential has taken the relaxation's first steps. No distortion of lower symmetry was looked for, except any that an order of spins or orbitals brings, so the crystal may be unstable against one.", "Its volume ends 9% smaller than in the measured structure from which it began. The calculation leaves out thermal and zero-point expansion.", "The strongest bonds, judged by their lengths, form separate C₁₀H₁₂O₂N₂ groups, and the shortest contact between those is H–O at 1.82 Å. Between atoms other than H it is O–N at 2.84 Å.", "No moments survive from a start with parallel spins.", "The band gap is indirect, from Γ to the zone-boundary point k = (0.5, 0.5, 0.5). The least direct gap lies at Γ. Here k is in the reciprocal axes of the conventional cell."]}, "run_times": {"relaxation_and_ground_state": ["The learned potential PET-MAD, first guess at the structure, which DFT may not use (52 atoms): 62 s on 4 vCPUs (AMD EPYC).", "r²SCAN+rVV10 single point, 2 runs (52 atoms, 20 k-points, spin-polarised): 10 to 11 s each on 16 vCPUs (AMD EPYC).", "r²SCAN+rVV10 relaxation, 5 runs (52 atoms): from 10 s (24 k-points, 2 steps) to 30 s (20 k-points, 17 steps) on 16 vCPUs (AMD EPYC), summing to 1.7 min.", "r²SCAN+rVV10 single point with band energies, 2 runs (52 atoms, 24 k-points): 10 s (bands at 30 k-points) and 21 s (bands at 107 k-points) on 16 vCPUs (AMD EPYC).", "Together these used 45 vCPU-minutes."]}}